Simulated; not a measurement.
{"capacitor": "A film of wurtzite AlN (0001), 8 cation planes thick, at the polar bulk's lattice, between Pt(111) electrodes, with 1/3 N added for each outermost cation at the top face", "model": "It's a periodic stack at 0 K, which starts as one domain with abrupt, coherent interfaces, though the search may move their outermost anions. One slab of the electrode joins the film's top to the next image's bottom, which shorts the capacitor. The cell's area is 25.0 Å², each plane has 3 of the film's cations, and the electrodes are strained onto it. Unless a change is named, the film starts stoichiometric, in whole bilayers. Polarisation is counted from the flat, layered form's, so it points to the metal-polar face.", "method": "Plane-wave PAW DFT in VASP 6.6.1 at 520 eV, with 6 irreducible k-points, Gaussian smearing of 0.15 eV and no spin. For each face the learned potential PET-MAD proposed structures, from a basin-hopping search of the registry and the outermost atoms' places, at one orientation of the electrode. Where it found several low ones, they were ranked by three DFT steps each, in a film of 6 cation planes whose middle was held as in the bulk. The whole stack's atoms and its third cell vector were then relaxed in r²SCAN+rVV10, with PET-MAD proposing the steps. Every other method is a single point on that structure. A barrier is the distance from the Fermi level to the film's band edge, extrapolated to its outermost cations along the straight line of the electrostatic potential at its middle's atoms, whose slope is the field. In a polar (001) fluorite that line is fitted with a tail from each face, which falls to 31% a plane, so its field is the one that the middle would have without the faces' distortions. r²SCAN+rVV10's edges are those of a crystal that repeats the film's middle, on a Γ-centred mesh and without spin–orbit coupling. Each other method's edges are those, moved by its difference from r²SCAN+rVV10 in the bulk. r²SCAN+rVV10, PBEsol, LDA and RPBE, whose gaps are too small, are each self-consistent in the whole stack, as is TASK, whose gap is wider. The values with HSE06's edges keep r²SCAN+rVV10's potential and Fermi level in the stack. The polarisation is the Berry phase of the crystal that repeats the middle, and the displacement field adds the electrons' response to the film's field, by PBEsol's optical permittivity. A layer's offset is null where it lacks a fifth or more of the bulk's anions. A contact is a pair within 1.2 times the sum of its covalent radii, and isn't a bond where anions lie between two metals.", "known_errors": "These ideal interfaces miss our marks against measured ones, which are rough, oxidised and full of defects. Our 52 barriers with HSE06's edges are a mean of 0.6 eV (28%) off, counting three that we couldn't calculate as wholly wrong, and their changes between electrodes 0.47 eV (94%), with 71% of signs right. In GaN the Fermi level always came out too near the valence band, by up to 1.2 eV. In our own tests, HSE06 in the whole stack differed from its edges alone by a mean of 0.15 eV, and by up to 0.7 (25%). An electrode twice as thick moved two stacks' barriers by up to 0.07 eV (3%), and Quantum ESPRESSO matched VASP's PBEsol barriers to a mean of 0.01 eV (under 1%). The barriers' changes on switching also miss our mark. Eight are a mean of 0.7 eV (130%) from measured ones, which is worse than guessing no change. SrRuO₃'s screening length on BaTiO₃ is 2.1 and 3.4 times two measured ones. An electrode twice as thick moved two stacks' changes by 0.05 eV (14 and 10%). The four built-in voltages that we checked against measurements were a mean of 1.3 V (about 190%) off, and two had the wrong sign. These energies have no measured values to be checked against. Faces of nearly the same energy can have very different barriers, and the search can miss a lower one. Between HfO₂, Hf₀.₅Zr₀.₅O₂ and ZrO₂ on one electrode, beyond the usual shift between those films, 30% of the barriers differed by over 0.25 eV (14% of their mean), and the worst by 2.5 eV, which can reverse the change on switching. So such a difference may come from the face that was found, and not from the film or electrode.", "numerical_checks": {"polarised_upwards": "The relaxation took 6 DFT points, and left a largest force of 0.015 eV/Å. A single point with spin ended with no moment over 0.05 µB. A finer k-mesh moves PBEsol's barriers by up to 0.004 eV (0.1% of its gap), and the voltage across the film from -0.422 to -0.425 V (by 1%).", "polarised_downwards": "The relaxation took 5 DFT points, and left a largest force of 0.026 eV/Å. A single point with spin ended with no moment over 0.05 µB. A finer k-mesh moves PBEsol's barriers by up to 0.009 eV (0.2% of its gap), and the voltage across the film from -0.864 to -0.881 V (by 2%)."}, "doubts": ["Some of these results are doubtful; see the notes after them."], "the_film's_bulk": {"lattice": "stress-free", "atoms_in_its_cell": 4, "that_cell's_r²SCAN+rVV10_edges_A": [3.101, 3.101, 4.968], "angles_deg": [90.0, 90.0, 120.0], "gaps_eV": {"r²SCAN+rVV10": 4.93, "PBEsol": 4.22, "LDA": 4.32, "RPBE": 4.34, "TASK": 6.01, "HSE06": 5.67}, "the_polar_phase's_r²SCAN+rVV10_polarisation_across_the_film_uC_per_cm2": 135.2, "its_PBEsol_optical_permittivity": 4.7}, "the_electrodes": {"crystal": "fcc Pt", "face": "Pt(111)", "r²SCAN+rVV10_bulk_a_b_c_A": [3.935, 3.935, 3.935], "principal_strains_to_fit_the_film_percent": [-3.5, -3.5], "atomic_planes": 5, "atoms_in_its_first_plane": {"Pt": 4}}, "on_switching": {"about": "Each polarity has its own lowest interfaces, so these include any change in their bonding or registry, which a real electrode may not follow. The effective screening length is ε₀ times the barrier's change over the displacement field's, and is negative where that bonding outweighs the imperfect screening.", "the_bottom_electrode": {"electron_barrier_with_the_polarisation_pointing_away_less_towards_it_eV": {"r²SCAN+rVV10": -0.04, "PBEsol": -0.02, "LDA": 0.01, "RPBE": -0.03, "TASK": -0.05, "the_methods_agree_in_sign": "too close to tell", "PBEsol_on_a_finer_k-mesh": -0.03}, "r²SCAN+rVV10_effective_screening_length_A": -0.001}, "the_top_electrode": {"electron_barrier_with_the_polarisation_pointing_away_less_towards_it_eV": {"r²SCAN+rVV10": -0.42, "PBEsol": -0.42, "LDA": -0.4, "RPBE": -0.41, "TASK": -0.45, "the_methods_agree_in_sign": "yes", "PBEsol_on_a_finer_k-mesh": -0.42}, "r²SCAN+rVV10_effective_screening_length_A": -0.014}, "built-in_voltage_as_the_top's_electron_barrier_less_the_bottom's_interpolated_to_no_displacement_field_V": {"r²SCAN+rVV10": -0.69, "PBEsol": -0.64, "LDA": -0.64, "RPBE": -0.64, "TASK": -0.76, "the_methods_agree_in_sign": "yes"}, "mean_of_the_two_electron_barriers_upwards_less_downwards_eV": {"r²SCAN+rVV10": 0.19, "PBEsol": 0.2, "LDA": 0.2, "RPBE": 0.19, "TASK": 0.2, "the_methods_agree_in_sign": "yes"}, "energy_polarised_upwards_less_downwards_J_per_m2": {"r²SCAN+rVV10": -0.09, "PBEsol": 0.14, "LDA": 0.1, "RPBE": 0.1, "the_methods_agree_in_sign": "no", "PBEsol_on_a_finer_k-mesh": 0.14}, "r²SCAN+rVV10_voltage_on_the_top_electrode_that_would_make_both_equally_stable_to_first_order_V": 0.03}, "what_the_change_does": {"about": "These are against the same capacitor with no change. The changed face was searched afresh, so they include any change in its reconstruction or registry, which can outweigh a small change's own effect. The N comes from N₂ at 0 K, with no zero-point energy or correction of the molecule's binding.", "without_the_change": "It stays polar, with 100% of the bulk's polarisation across its middle.", "polarised_upwards": {"outcome": "It stays polar, with 99% of the bulk's polarisation across its middle.", "shift_of_the_top's_electron_barrier_eV": {"r²SCAN+rVV10": -0.45, "PBEsol": -0.39, "LDA": -0.39, "RPBE": -0.4, "TASK": -0.53, "the_methods_agree_in_sign": "yes"}, "energy_of_the_change_eV_for_each_atom_added": {"r²SCAN+rVV10": 0.98, "PBEsol": 1.09, "LDA": 0.72, "RPBE": 1.56, "the_methods_agree_in_sign": "yes", "PBEsol_on_a_finer_k-mesh": 1.11}}, "polarised_downwards": {"outcome": "It stays polar, with 102% of the bulk's polarisation across its middle.", "shift_of_the_top's_electron_barrier_eV": {"r²SCAN+rVV10": -0.88, "PBEsol": -0.84, "LDA": -0.84, "RPBE": -0.83, "TASK": -0.98, "the_methods_agree_in_sign": "yes"}, "energy_of_the_change_eV_for_each_atom_added": {"r²SCAN+rVV10": 1.12, "PBEsol": 0.88, "LDA": 0.56, "RPBE": 1.4, "the_methods_agree_in_sign": "yes", "PBEsol_on_a_finer_k-mesh": 0.9}}}, "polarised_upwards": {"outcome": "It stays polar, with 99% of the bulk's polarisation across its middle.", "between_the_outermost_cation_planes_A": 17.39, "barriers_at_the_bottom_and_top_eV": {"HSE06's edges on r²SCAN+rVV10's line-up": {"for_electrons": [3.58, 3.11], "for_holes": [2.08, 2.55]}, "r²SCAN+rVV10": {"for_electrons": [3.49, 3.01], "for_holes": [1.43, 1.9]}, "PBEsol": {"for_electrons": [2.98, 2.56], "for_holes": [1.23, 1.65]}, "LDA": {"for_electrons": [3.09, 2.64], "for_holes": [1.21, 1.66]}, "RPBE": {"for_electrons": [3.04, 2.61], "for_holes": [1.28, 1.71]}, "TASK": {"for_electrons": [4.39, 3.87], "for_holes": [1.61, 2.13]}, "PBEsol_on_a_finer_k-mesh": {"for_electrons": [2.98, 2.55], "for_holes": [1.23, 1.65]}}, "upward_field_in_the_film_MV_per_cm": {"r²SCAN+rVV10": -2.7, "PBEsol": -2.4, "LDA": -2.6, "RPBE": -2.5, "TASK": -3.0}, "r²SCAN+rVV10_in_the_middle": {"upward_polarisation_of_its_structure_at_no_field_uC_per_cm2": 133.8, "upward_displacement_field_uC_per_cm2": 132.7, "strain_across_the_film_percent": -0.1}, "r²SCAN+rVV10_cation_planes_from_the_bottom": {"height_A": [0.0, 2.49, 4.97, 7.45, 9.93, 12.42, 14.9, 17.39], "cations'_offset_above_their_layer's_anions_A": [0.5, 0.58, 0.58, 0.58, 0.58, 0.58, 0.58, 0.59], "that_offset_in_the_bulk_A": [0.59, 0.59, 0.59, 0.59, 0.59, 0.59, 0.59, 0.59], "states_at_the_Fermi_level_per_eV_and_cation": [0.0068, 0.0012, 0.00014, 1.7e-05, 2.5e-05, 0.00019, 0.0017, 0.0082], "cations'_mean_Bader_charge_e": [2.4, 2.4, 2.4, 2.4, 2.4, 2.4, 2.4, 2.36]}, "r²SCAN+rVV10_interfaces": {"bottom": {"outermost_cations_to_the_electrode's_first_plane_A": 2.64, "that_plane's_buckling_A": 0.4, "outermost_non-metals'_heights_beyond_those_cations_A": {"N": [0.5, 0.5, 0.51]}, "contacts_from_the_film_to_the_electrode": [{"pair": "N–Pt", "per_nm2": 12.0, "shortest_and_mean_A": [2.15, 2.16]}, {"pair": "Al–Pt", "per_nm2": 28.0, "shortest_and_mean_A": [2.82, 3.0]}], "Bader_charge_of_the_electrode's_nearer_half_e_per_nm2": 1.17, "outermost_non-metals'_mean_Bader_charges_e": {"N": -1.95}, "search": "PET-MAD relaxed 192 structures, and DFT tried 2. In J/m² over the chosen one they had 0.00, 0.04 in r²SCAN+rVV10, roughly, and 0.00, 0.05 on PET-MAD."}, "top": {"outermost_cations_to_the_electrode's_first_plane_A": 2.74, "that_plane's_buckling_A": 0.63, "outermost_non-metals'_heights_beyond_those_cations_A": {"N": [-0.64, -0.58, -0.55, 1.71]}, "contacts_from_the_film_to_the_electrode": [{"pair": "N–Pt", "per_nm2": 12.0, "shortest_and_mean_A": [1.96, 1.97]}, {"pair": "Al–Pt", "per_nm2": 8.0, "shortest_and_mean_A": [2.52, 2.52]}], "Bader_charge_of_the_electrode's_nearer_half_e_per_nm2": -2.4, "outermost_non-metals'_mean_Bader_charges_e": {"N": -2.04}, "search": "PET-MAD relaxed 192 structures, and DFT tried 2. In J/m² over the chosen one they had 0.00, 0.22 in r²SCAN+rVV10, roughly, and 0.00, 0.15 on PET-MAD."}}, "r²SCAN+rVV10_structure": {"formula": "N25Al24Pt20", "cell_A": [[0.0, 5.371, 0.0], [-4.651, 2.685, 0.0], [-2.331, -0.956, 32.612]], "atoms_x_y_z_A": "Pt -4.10 4.53 -5.21; Pt -1.73 5.89 -5.17; Pt -4.04 7.23 -4.99; Pt -1.74 3.23 -4.98; Pt -3.00 5.17 -2.93; Pt -0.80 1.07 -2.56; Pt -3.03 2.61 -2.55; Pt -0.57 3.75 -2.53; N -1.38 6.10 -0.51; N -2.98 3.32 -0.50; N -4.58 6.10 -0.50; Al -2.98 5.17 -0.11; Al -4.53 7.86 0.06; Al -1.43 2.49 0.06; N -2.98 5.18 1.85; N -4.53 7.86 1.95; N -1.43 2.49 1.95; Al -1.44 6.06 2.49; Al -2.98 3.40 2.49; Al -4.52 6.06 2.49; N -1.44 6.07 4.39; N -2.98 3.39 4.39; N -4.52 6.07 4.39; Al -4.53 7.86 4.96; Al -1.43 2.49 4.96; Al -2.98 5.18 4.99; N -4.53 7.86 6.87; N -1.43 2.49 6.87; N -2.98 5.18 6.88; Al -1.43 6.07 7.45; Al -2.98 3.38 7.45; Al -4.53 6.07 7.45; N -1.43 6.07 9.35; N -2.98 3.38 9.35; N -4.53 6.07 9.35; Al -1.43 2.49 9.93; Al -2.98 5.17 9.93; Al -4.53 7.86 9.94; N -1.44 2.49 11.83; N -2.98 5.17 11.83; N -4.53 7.86 11.84; Al -1.44 6.07 12.41; Al -4.53 6.07 12.41; Al -2.98 3.39 12.43; N -4.53 6.06 14.30; N -1.44 6.07 14.31; N -2.98 3.39 14.34; Al -4.55 7.84 14.87; Al -1.42 2.49 14.90; Al -2.99 5.20 14.92; N -4.55 7.83 16.75; N -1.43 2.48 16.80; N -2.98 5.21 16.84; Al -3.00 3.38 17.26; Al -1.39 6.07 17.42; Al -4.56 6.08 17.48; N -3.26 3.42 19.10; Pt -0.46 0.79 19.77; Pt -0.24 3.46 19.98; Pt -2.60 4.79 20.36; Pt -2.62 2.08 20.40; Pt -1.76 6.09 22.59; Pt -4.10 4.73 22.64; Pt -4.11 7.42 22.72; Pt -1.76 3.40 22.76; Pt -0.60 1.54 25.01; Pt -2.93 5.57 25.05; Pt -0.61 4.23 25.17; Pt -2.93 2.88 25.20"}}, "polarised_downwards": {"outcome": "It stays polar, with 102% of the bulk's polarisation across its middle.", "between_the_outermost_cation_planes_A": 17.47, "barriers_at_the_bottom_and_top_eV": {"HSE06's edges on r²SCAN+rVV10's line-up": {"for_electrons": [3.62, 2.69], "for_holes": [2.08, 3.01]}, "r²SCAN+rVV10": {"for_electrons": [3.52, 2.6], "for_holes": [1.43, 2.36]}, "PBEsol": {"for_electrons": [3.0, 2.14], "for_holes": [1.25, 2.11]}, "LDA": {"for_electrons": [3.09, 2.25], "for_holes": [1.27, 2.1]}, "RPBE": {"for_electrons": [3.07, 2.2], "for_holes": [1.3, 2.16]}, "TASK": {"for_electrons": [4.43, 3.42], "for_holes": [1.61, 2.62]}, "PBEsol_on_a_finer_k-mesh": {"for_electrons": [3.01, 2.13], "for_holes": [1.24, 2.12]}}, "upward_field_in_the_film_MV_per_cm": {"r²SCAN+rVV10": -5.3, "PBEsol": -4.9, "LDA": -4.8, "RPBE": -5.0, "TASK": -5.8}, "r²SCAN+rVV10_in_the_middle": {"upward_polarisation_of_its_structure_at_no_field_uC_per_cm2": -137.4, "upward_displacement_field_uC_per_cm2": -139.6, "strain_across_the_film_percent": 0.1}, "r²SCAN+rVV10_cation_planes_from_the_bottom": {"height_A": [0.0, 2.54, 5.02, 7.51, 10.0, 12.48, 14.97, 17.47], "cations'_offset_above_their_layer's_anions_A": [-0.64, -0.6, -0.6, -0.6, -0.6, -0.6, -0.6, -0.54], "that_offset_in_the_bulk_A": [-0.59, -0.59, -0.59, -0.59, -0.59, -0.59, -0.59, -0.59], "states_at_the_Fermi_level_per_eV_and_cation": [0.0064, 0.0037, 0.00042, 5.9e-05, 1.6e-05, 6.8e-05, 0.00076, 0.0048], "cations'_mean_Bader_charge_e": [2.35, 2.4, 2.4, 2.4, 2.4, 2.4, 2.4, 2.4]}, "r²SCAN+rVV10_interfaces": {"bottom": {"outermost_cations_to_the_electrode's_first_plane_A": 2.34, "that_plane's_buckling_A": 0.13, "outermost_non-metals'_heights_beyond_those_cations_A": {"N": [-0.65, -0.64, -0.64]}, "contacts_from_the_film_to_the_electrode": [{"pair": "Al–Pt", "per_nm2": 28.0, "shortest_and_mean_A": [2.47, 2.72]}], "Bader_charge_of_the_electrode's_nearer_half_e_per_nm2": -7.04, "outermost_non-metals'_mean_Bader_charges_e": {"N": -2.35}, "search": "PET-MAD relaxed 192 structures, and DFT tried 2. In J/m² over the chosen one they had 0.00, 0.01 in r²SCAN+rVV10, roughly, and 0.00, 0.01 on PET-MAD."}, "top": {"outermost_cations_to_the_electrode's_first_plane_A": 2.96, "that_plane's_buckling_A": 0.75, "outermost_non-metals'_heights_beyond_those_cations_A": {"N": [0.52, 0.52, 0.59, 1.91]}, "contacts_from_the_film_to_the_electrode": [{"pair": "N–Pt", "per_nm2": 20.0, "shortest_and_mean_A": [2.0, 2.09]}, {"pair": "Al–Pt", "per_nm2": 4.0, "shortest_and_mean_A": [2.85, 2.85]}], "bonds_between_non-metals": [{"pair": "N–N", "per_nm2": 4.0, "shortest_and_mean_A": [1.41, 1.41]}], "Bader_charge_of_the_electrode's_nearer_half_e_per_nm2": 2.49, "outermost_non-metals'_mean_Bader_charges_e": {"N": -1.52}, "search": "PET-MAD relaxed 192 structures, and DFT tried 2. In J/m² over the chosen one they had 0.00, 0.21 in r²SCAN+rVV10, roughly, and 0.00, 0.09 on PET-MAD."}}, "r²SCAN+rVV10_structure": {"formula": "N25Al24Pt20", "cell_A": [[0.0, 5.371, 0.0], [-4.651, 2.685, 0.0], [-0.136, 0.257, 32.566]], "atoms_x_y_z_A": "Pt -2.15 5.51 -7.38; Pt -4.47 4.17 -7.33; Pt -2.14 2.83 -7.12; Pt -4.47 6.85 -7.12; Pt -1.00 0.91 -4.89; Pt -3.32 4.94 -4.88; Pt -1.01 3.60 -4.77; Pt -3.33 2.25 -4.71; Pt -0.15 2.15 -2.43; Pt -2.46 6.18 -2.34; Pt -0.15 4.82 -2.30; Pt -2.49 3.50 -2.30; Al -3.25 2.15 -0.03; Al -1.70 4.83 -0.02; Al -0.15 2.15 0.04; N -0.15 0.36 0.64; N -3.25 5.73 0.64; N -1.70 3.04 0.65; Al -0.15 0.35 2.53; Al -3.24 5.73 2.53; Al -1.70 3.05 2.54; N -0.15 2.15 3.13; N -3.25 2.15 3.14; N -1.70 4.84 3.14; Al -0.15 2.15 5.02; Al -3.25 2.15 5.03; Al -1.70 4.84 5.03; N -3.25 5.73 5.62; N -1.70 3.05 5.62; N -0.15 0.36 5.63; Al -0.15 0.36 7.51; Al -3.25 5.73 7.51; Al -1.70 3.05 7.51; N -3.25 2.15 8.11; N -1.70 4.84 8.11; N -0.15 2.15 8.11; Al -3.25 2.15 10.00; Al -1.70 4.84 10.00; Al -0.15 2.16 10.00; N -0.15 0.36 10.59; N -1.70 3.05 10.59; N -3.25 5.74 10.60; Al -0.15 0.36 12.48; Al -1.70 3.05 12.48; Al -3.25 5.74 12.49; N -3.25 2.16 13.08; N -0.16 2.15 13.08; N -1.70 4.84 13.09; Al -3.24 2.16 14.97; Al -0.16 2.15 14.97; Al -1.69 4.84 14.98; N -3.26 5.74 15.53; N -0.14 0.36 15.58; N -1.70 3.05 15.61; Al -3.28 5.67 17.40; Al -0.19 0.40 17.48; Al -1.64 3.09 17.52; N -3.25 2.13 17.99; N -1.73 4.89 17.99; N -0.14 2.15 18.06; N -3.11 1.90 19.37; Pt -2.10 5.62 20.00; Pt -4.56 4.48 20.24; Pt -2.22 3.07 20.73; Pt -4.55 7.09 20.75; Pt -1.15 1.10 22.68; Pt -3.48 5.13 22.72; Pt -1.14 3.81 23.03; Pt -3.46 2.45 23.15"}}, "notes_on_the_results": {"doubts": ["With the film polarised upwards, the bottom electrode's planes 1 and 2, counted from the film, slid over the next by up to 0.8 Å, out of its crystal's stacking.", "With the film polarised upwards, the top electrode's plane 2, counted from the film, slid over the next by 0.6 Å, out of its crystal's stacking.", "With the film polarised downwards, the bottom electrode's plane 2, counted from the film, slid over the next by 0.7 Å, out of its crystal's stacking.", "With the film polarised downwards, the top electrode's planes 1 and 2, counted from the film, slid over the next by up to 0.8 Å, out of its crystal's stacking.", "In the capacitor that it's compared with, the bottom electrode's planes 1 and 2, counted from the film, slid over the next by up to 0.8 Å, out of its crystal's stacking.", "In the capacitor that it's compared with, the top electrode's plane 2, counted from the film, slid over the next by 0.7 Å, out of its crystal's stacking."]}, "run_times": ["r²SCAN+rVV10 relaxation of the film's bulk crystal in VASP (4 atoms): 126 s on 32 vCPUs (AMD EPYC).", "r²SCAN+rVV10, PBEsol, LDA, RPBE, TASK band edges of the film's bulk crystal in VASP (4 atoms): 22 s on 32 vCPUs (AMD EPYC).", "HSE06 band edges of the film's bulk crystal in VASP (4 atoms): 49 s on 32 vCPUs (AMD EPYC).", "r²SCAN+rVV10 Berry phases and PBEsol optical permittivity of the film's bulk crystal in VASP (4 atoms): 206 s on 32 vCPUs (Intel Xeon).", "r²SCAN+rVV10 relaxation of an electrode's bulk crystal in VASP (4 atoms): 309 s on 16 vCPUs (AMD EPYC).", "r²SCAN+rVV10 relaxation and single points of a molecule in VASP (2 atoms): 178 s on 16 vCPUs (AMD EPYC).", "search for an interface's structure with the learned potential PET-MAD, 4 runs (44 to 45 atoms): 212 to 323 s each on 32 vCPUs (AMD EPYC, Intel Xeon).", "first relaxation of a capacitor with the learned potential PET-MAD, 10 runs (56 to 69 atoms): 11 to 21 s each on 8 vCPUs (AMD EPYC, Intel Xeon).", "r²SCAN+rVV10 relaxation of a capacitor in VASP, with steps from PET-MAD, 10 runs (56 to 69 atoms): 505 to 1,202 s each on 32 vCPUs (AMD EPYC, Intel Xeon).", "r²SCAN+rVV10 single point of a capacitor in VASP, with Bader charges by critic2, 3 runs (68 to 69 atoms): 232 to 352 s each on 32 vCPUs (AMD EPYC).", "PBEsol, LDA, RPBE single points of a capacitor in VASP, 3 runs (68 to 69 atoms): 266 to 352 s each on 32 vCPUs (AMD EPYC, Intel Xeon).", "PBEsol single point of a capacitor in VASP, 3 runs (68 to 69 atoms): 287 to 320 s each on 32 vCPUs (AMD EPYC, Intel Xeon).", "r²SCAN+rVV10 single point of a capacitor with spin in VASP, 3 runs (68 to 69 atoms): 475 to 631 s each on 32 vCPUs (AMD EPYC).", "TASK single point of a capacitor in VASP, 3 runs (68 to 69 atoms): 222 to 343 s each on 32 vCPUs (AMD EPYC, Intel Xeon).", "r²SCAN+rVV10 band edges and Berry phase of a crystal that repeats the film's middle in VASP, 3 runs (4 atoms): 48 to 62 s each on 32 vCPUs (AMD EPYC)."]}